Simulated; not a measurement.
{"formula": "MgTiN2", "space_group": "R-3m", "property": "Seebeck coefficient against doping and temperature", "of": {"carriers": "electrons"}, "method": {"name": "Boltzmann equation at a constant relaxation time, on r²SCAN's bands with spin–orbit coupling", "program": "The DFT code and BoltzTraP2 26.3.1", "known_error": "In our tests on 18 doped crystals with gaps under 1 eV in r²SCAN, it missed 76 measured coefficients by 24 μV/K in the median, and nine in ten by under 100."}, "notes": ["Each mass is that of one parabolic band with as many electrons and the same conductivity or Seebeck coefficient. Those are of the electrons alone, and count the undoped crystal's own among them.", "The values without an axis are for grains of all orientations side by side.", "While one sign of carrier conducts, the coefficient depends on how the relaxation time changes with energy, and not on its length. The second set of values has scattering in proportion to the density of states, which in doped crystals missed measurements by more, nearly always falling short, and sometimes had the wrong sign.", "The highest power factor is sought among the dopings of 10¹⁷ to 10²¹ per cm³ that give the coefficient the carriers' own sign, and leave the Fermi level within 0.5 eV of the gap.", "Doping only moves the Fermi level in the static crystal's bands, which is crude at 10²¹ per cm³. Phonon drag and polarons are left out, and whether the crystal can be so doped or so heated isn't calculated."], "caution": "Some of these results are doubtful; see the notes after them.", "values": {"net_doping_per_cm3": [1e+18, 1e+19, 1e+20, 1e+21], "seebeck_coefficient_microvolt_per_K": {"300 K": [-526, -329, -149, -42], "600 K": [-570, -421, -230, -82], "900 K": [-119, -394, -282, -116]}, "seebeck_coefficient_with_scattering_by_density_of_states_microvolt_per_K": {"300 K": [-477, -282, -108, -19], "600 K": [-502, -367, -179, -42], "900 K": [-62, -330, -225, -66]}, "seebeck_coefficient_by_axis_microvolt_per_K": {"a": {"300 K": [-526, -330, -149, -42], "600 K": [-560, -421, -230, -82], "900 K": [-73, -382, -283, -118]}, "c": {"300 K": [-525, -329, -148, -41], "600 K": [-599, -420, -228, -79], "900 K": [-287, -429, -280, -112]}}, "conductivity_over_relaxation_time_1e18_per_ohm_m_s": {"300 K": [0.058, 0.58, 5.6, 47], "600 K": [0.058, 0.54, 5.3, 46], "900 K": [0.3, 0.59, 5.0, 44]}, "conductivity_over_relaxation_time_by_axis_1e18_per_ohm_m_s": {"a": {"300 K": [0.063, 0.63, 6.1, 52], "600 K": [0.063, 0.59, 5.8, 51], "900 K": [0.35, 0.65, 5.4, 49]}, "c": {"300 K": [0.048, 0.48, 4.7, 39], "600 K": [0.047, 0.45, 4.4, 37], "900 K": [0.19, 0.46, 4.1, 35]}}, "undoped_seebeck_coefficient_microvolt_per_K": {"300 K": -48, "600 K": -41, "900 K": -43}, "undoped_seebeck_coefficient_with_scattering_by_density_of_states_microvolt_per_K": {"300 K": 268, "600 K": 78, "900 K": 4}, "undoped_seebeck_coefficient_by_axis_microvolt_per_K": {"a": {"300 K": 108, "600 K": 40, "900 K": 5}, "c": {"300 K": -760, "600 K": -397, "900 K": -226}}, "undoped_conductivity_over_relaxation_time_1e18_per_ohm_m_s": {"300 K": 1.5e-05, "600 K": 0.02, "900 K": 0.29}, "undoped_conductivity_over_relaxation_time_by_axis_1e18_per_ohm_m_s": {"a": {"300 K": 1.8e-05, "600 K": 0.024, "900 K": 0.35}, "c": {"300 K": 7.8e-06, "600 K": 0.011, "900 K": 0.18}}, "undoped_carriers_of_each_sign_per_cm3": {"300 K": 130000000000000.0, "600 K": 1.9e+17, "900 K": 3.1e+18}, "fermi_level_above_the_conduction_band_bottom_eV": {"300 K": [-0.09, -0.03, 0.05, 0.25], "600 K": [-0.24, -0.12, 0.01, 0.24], "900 K": [-0.32, -0.23, -0.05, 0.22]}, "conductivity_mass_in_electron_masses": {"300 K": [0.49, 0.49, 0.5, 0.59], "600 K": [0.52, 0.52, 0.53, 0.61], "900 K": [0.56, 0.56, 0.57, 0.64]}, "seebeck_mass_in_electron_masses": {"300 K": [1.3, 1.3, 1.3, 1.4], "600 K": [1.3, 1.3, 1.3, 1.4], "900 K": [1.4, 1.4, 1.4, 1.4]}, "highest_power_factor_over_relaxation_time_1e10_W_per_m_K2_s": {"300 K": 13, "600 K": 34, "900 K": 61}, "doping_at_that_power_factor_per_cm3": {"300 K": 1e+20, "600 K": 4e+20, "900 K": 7e+20}, "seebeck_coefficient_at_that_power_factor_microvolt_per_K": {"300 K": -131, "600 K": -136, "900 K": -137}, "gap_of_these_bands_eV": 0.63}, "structure": {"cell": {"a": 3.01, "c": 14.938}, "sites": [["Mg", "3a", 0, 0, 0], ["Ti", "3b", 0, 0, 0.5], ["N", "6c", 0, 0, 0.2431]], "relaxed_in": "r²SCAN", "starting_structure": "a calculated one from the Materials Project"}, "ground_state": {"method": "r²SCAN", "program": "dft", "energy_above_hull_meV_per_atom": 0, "magnetic_order": "none"}, "notes_on_the_results": {"notes": ["The undoped crystal's own electrons and holes change the coefficient by 10 μV/K or more up to 10¹⁸ per cm³ at 600 K and up to 10¹⁹ at 900 K, and the second set's often at heavier doping and lower temperature too. Those values hang on the gap, and on giving electrons and holes the same relaxation time. r²SCAN usually makes a gap too narrow. HSE06 gives these bands a gap of 1.27 eV.", "The bands have a gap of 0.63 eV, against a gap of 0.64 eV without spin–orbit coupling.", "Within 0.3 eV of their bottom, the conduction bands have minima at the zone-boundary point k = (0, 0.5, 1) (3 valleys). Here k is in the reciprocal axes of the conventional cell. Valleys with a barrier of under 15 meV between them count as one. Where two bands cross, the interpolation can make the crossing look like a valley.", "The sums count the calculated bands' states within 1.2 eV of the band edges, with BoltzTraP2's limit on the Fermi function's argument (fd._FD_XMAX) set to 60. For the second set, our script finds the mean squared velocity at each energy in bins of 0.005 meV, on up to eight randomly shifted k-meshes.", "BoltzTraP2 interpolated the bands from 337 k-points that symmetry leaves distinct, and misses further points near the edges by about 2 meV. As a check, the sums were repeated with those further points in the interpolation, with other random shifts. That changes the given tables of Seebeck coefficients and conductivities by 1% or less, with a coefficient's size taken as at least 86 μV/K and at most 500.", "The undoped values hang on the gap, and the coefficient above all on the assumption that electrons and holes have the same relaxation time. At 300, 600 and 900 K the two sets disagree even in its sign, so the bands alone don't settle it. At 300 K they hold only for a perfect crystal, since a real one's defects can outnumber so few carriers.", "The remaining notes are on the crystal's structure and ground state.", "Learned potentials relaxed some other structures of this formula and put them higher, and DFT didn't calculate them, so one may still be lower.", "At its size, the gap in r²SCAN is typically 20 to 40% too narrow, by our tests, and can be under half the real one."]}, "run_times": {"this_property": ["r²SCAN+SOC single point with band energies, 3 runs (4 atoms, 500 k-points): from 10 s (bands at 142 k-points) to 24 s (bands at 137 k-points) on 4 vCPUs, summing to 46 s.", "BoltzTraP2, band interpolation and Boltzmann transport, 2 runs (4 atoms, 5 bands): 11 s (337 irreducible k-points) and 18 s (377 irreducible k-points) on 4 vCPUs (AMD EPYC).", "BoltzTraP2, band interpolation and search for valleys (4 atoms, 5 bands, 337 irreducible k-points): 10 s on 4 vCPUs (Intel Xeon).", "Together these used 5.7 vCPU-minutes."]}}